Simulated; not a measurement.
{"material": "amorphous SiO₂/largely crystalline HfO₂ with an oxide layer of 50% La and 50% Nb", "family": "dipole layers between amorphous silica and largely crystalline hafnia", "design": {"dopant": "La", "codopant": "Nb", "share": 50}, "added_cations_1e14_per_cm2": {"La": 3.63, "Nb": 3.63}, "method": "Learned potentials made this structure. NEP89 quenched the two films, and PET-MAD relaxed them, and then, with every mass set to 25 u, melted the middle of the stack at 5000 K, held it at 3200 K for 4.5 ps, cooled it to 1400 K in 9 ps and then to 100 K, and relaxed it. r²SCAN at 500 eV (PAW, Γ point, dipole correction) then relaxed it for up to 12 steps, towards 0.12 eV/Å. Atoms tagged 0 stayed where the potentials put them, and those tagged 2 moved as one body. The undoped stacks' and crystalline oxides' values were calculated beforehand in the DFT code, with the same PAW files. A threshold shift is the vacuum step of a blank, which is the same stack with a layer of HfO₂, less this stack's.", "check_against_measurements": "This method missed its check: for six elements, differences between mean shifts were 0.32 V off, where 0.25 was allowed and predicting no change gives 0.44. That supports a large change's direction, and not its size. The other quantities are unchecked. No measured shift was compared for Nb.", "limits": "There is no silicon channel, gate metal or fixed charge, and the layer was put at the interface by hand. The potentials have no explicit long-range electrostatics. PET-MAD's energies favour large dipoles more than r²SCAN's do, so it probably exaggerates differences between layers. The slab's free faces can set its gap. The melt's height is fixed by an assumed volume for each oxide, which the added thickness mostly repeats.", "note": "This is one small glass. Its step scatters from glass to glass by 0.6 to 1.2 V, depending on the layer, so only the mean of many is a prediction. A state's shares are as the DFT code divides it among the atoms, and another division would give other shares.", "zero_of_the_shifts": "The blank only adds HfO₂ to HfO₂, which should shift nothing, yet its vacuum step lies 0.26 ± 0.05 V from that of the stack with no layer, for an unknown cause. So the zero of these shifts is unsure by about that much, and those from the blank were mostly more negative than the measured ones.", "threshold_shift_of_all_cells_V": {"mean": -0.347, "standard_error": 0.067, "cells": 127, "mean_from_the_stack_with_no_layer": -0.077}, "r2SCAN": {"vacuum_step_hafnia_less_silica_eV": -1.11, "slab_gap_eV": 3.724, "highest_filled_state_shares": {"Si": 0.0, "O": 0.95, "Hf": 0.03, "La": 0.01, "Nb": 0.01}, "lowest_empty_state_shares": {"Si": 0.0, "O": 0.3, "Hf": 0.04, "La": 0.03, "Nb": 0.62}, "threshold_shift_V": -0.982, "largest_force_left_eV_per_angstrom": 0.088, "dopants": {"La": {"effective_coordination_number": 6.08, "oxygen_bond_angstrom": 2.466, "share_of_its_oxygens_on_Si": 0.14, "share_of_its_oxygens_on_Hf": 0.59}, "Nb": {"effective_coordination_number": 4.87, "oxygen_bond_angstrom": 1.947, "share_of_its_oxygens_on_Si": 0.11, "share_of_its_oxygens_on_Hf": 0.5}}, "Si_O_Si_bridges": 46, "oxygens_on_one_Si": 4, "O_O_bonds": 0}, "structure_from_the_learned_potentials": {"cell_angstrom": [10.5, 10.5, 30.0], "elements": "Si O Si Si Si O O O O Si O O Si O O O O O Si O O Si O O Si Si O Si O Si O O O O Si O O Si O Si O O O Si Si O Si Si Si O Si O O O Si O O O O O O O O Si O O O O O Si O O O Hf Hf Hf Hf Hf Hf O Hf O Hf O O O O O Hf Hf O O O O Hf O O O Hf O O O O O Hf O O O O Hf Hf Hf Hf O O O O O O O O Hf O Hf O O O Hf O O O O Hf O O O O Hf O Hf O O Hf O O La O O Nb Nb O O O La O La O O O Nb O Nb O O O O La O", "tags": "111101100011101111100011001001100010010001111001001111000110010000110111121221211111212122211222211112121211212212112211112112211122112222221222111111111111111111111111", "positions_angstrom": [[8.907, 8.609, 12.016], [9.321, 10.176, 12.096], [6.07, 7.636, 11.769], [2.153, 7.056, 9.602], [8.864, 7.868, 6.51], [9.624, 2.285, 12.262], [1.21, 5.779, 9.999], [5.533, 2.681, 6.847], [7.373, 4.471, 6.207], [2.384, 2.802, 9.063], [2.73, 9.989, 12.592], [9.577, 3.894, 10.108], [6.148, 4.621, 11.666], [10.433, 10.126, 8.738], [4.861, 0.849, 13.206], [8.734, 1.156, 9.982], [8.983, 8.159, 10.453], [3.188, 1.644, 9.807], [7.859, 7.456, 9.531], [9.747, 3.645, 5.558], [7.304, 3.575, 8.651], [9.928, 2.061, 5.938], [6.095, 6.106, 12.356], [2.259, 7.908, 10.974], [4.35, 5.27, 8.967], [6.373, 3.944, 7.358], [7.59, 5.824, 15.531], [0.784, 9.171, 7.726], [3.167, 4.187, 8.848], [0.5, 4.469, 10.646], [8.937, 3.942, 14.165], [6.188, 0.344, 5.828], [8.029, 0.079, 7.674], [1.421, 7.861, 8.411], [9.16, 3.824, 12.576], [2.064, 2.247, 7.599], [4.922, 0.519, 8.181], [5.77, 1.702, 12.183], [10.311, 8.581, 6.589], [8.949, 4.845, 6.34], [3.718, 6.763, 9.046], [0.021, 4.694, 12.187], [7.273, 8.482, 12.483], [8.512, 4.516, 9.147], [4.413, 0.637, 9.688], [1.906, 10.106, 7.043], [2.13, 1.106, 6.466], [8.74, 1.1, 11.618], [5.07, 1.144, 6.681], [5.334, 5.141, 7.698], [3.542, 0.143, 13.853], [3.894, 9.702, 10.167], [5.545, 1.229, 10.649], [7.906, 5.869, 9.738], [7.746, 10.481, 6.068], [3.649, 1.097, 5.882], [9.071, 6.394, 5.835], [5.286, 4.861, 10.28], [7.738, 4.206, 11.815], [9.815, 1.931, 7.567], [0.899, 1.515, 5.468], [3.825, 9.415, 14.881], [9.45, 4.824, 7.897], [9.256, 0.728, 8.506], [8.181, 7.773, 7.995], [7.981, 8.925, 5.628], [5.451, 3.302, 12.355], [7.318, 1.317, 12.369], [8.751, 1.072, 5.351], [3.353, 8.97, 11.495], [6.394, 7.809, 10.162], [1.352, 3.165, 10.238], [1.844, 9.272, 20.716], [7.073, 9.227, 24.22], [5.359, 7.785, 19.139], [8.823, 6.643, 23.121], [5.321, 1.391, 23.118], [3.566, 5.39, 20.464], [5.321, 6.641, 23.122], [6.988, 6.283, 18.892], [6.915, 5.139, 20.556], [5.32, 9.12, 20.733], [8.783, 2.275, 18.801], [10.354, 9.296, 15.602], [1.82, 0.022, 24.59], [7.352, 3.374, 19.812], [0.076, 5.234, 22.642], [1.848, 6.334, 21.037], [0.072, 9.23, 24.221], [1.821, 6.641, 23.126], [0.069, 10.484, 22.637], [1.589, 1.292, 20.996], [6.89, 1.032, 18.77], [3.57, 10.479, 22.634], [0.072, 3.978, 24.223], [7.073, 2.504, 22.831], [1.82, 2.828, 24.646], [5.333, 6.517, 20.966], [8.8, 7.623, 19.155], [5.054, 3.999, 20.625], [8.811, 6.11, 20.853], [8.823, 8.079, 24.648], [8.792, 1.098, 20.708], [5.321, 0.02, 24.591], [7.137, 10.208, 20.497], [0.073, 7.76, 22.831], [3.794, 4.311, 15.775], [10.443, 6.199, 15.975], [8.82, 0.02, 24.595], [3.556, 10.2, 20.53], [8.823, 1.392, 23.12], [3.572, 9.228, 24.219], [0.117, 10.193, 20.44], [1.822, 8.081, 24.649], [5.504, 1.08, 21.064], [7.101, 8.847, 18.933], [7.074, 10.478, 22.635], [3.571, 7.754, 22.833], [6.055, 2.17, 15.533], [0.132, 1.091, 18.696], [5.083, 3.171, 17.749], [5.428, 2.377, 19.515], [0.072, 2.512, 22.828], [1.679, 2.306, 19.256], [10.488, 6.296, 18.773], [7.073, 7.754, 22.832], [8.819, 5.27, 24.592], [4.009, 2.353, 16.157], [8.888, 9.002, 20.729], [10.494, 8.926, 18.758], [5.322, 2.828, 24.645], [3.568, 5.227, 22.639], [0.234, 5.253, 20.387], [8.603, 1.352, 16.92], [7.07, 5.228, 22.637], [3.571, 2.505, 22.831], [5.32, 5.269, 24.595], [3.571, 3.976, 24.222], [8.824, 2.829, 24.648], [1.819, 1.393, 23.117], [10.273, 3.43, 19.672], [5.322, 8.079, 24.646], [7.072, 3.976, 24.22], [1.822, 5.271, 24.602], [8.333, 3.985, 17.398], [1.942, 5.081, 16.956], [0.234, 3.549, 16.215], [4.741, 0.369, 16.915], [0.451, 8.263, 16.999], [6.735, 0.803, 16.56], [3.797, 9.083, 18.767], [2.254, 7.464, 16.737], [3.57, 1.442, 19.426], [0.523, 1.125, 16.078], [9.634, 7.755, 13.112], [5.827, 5.249, 16.827], [8.966, 7.826, 17.187], [1.861, 9.886, 17.036], [2.298, 2.404, 17.287], [3.645, 9.065, 16.775], [2.798, 1.299, 14.737], [9.223, 4.711, 15.902], [2.136, 4.274, 19.514], [5.094, 7.801, 16.982], [7.061, 9.942, 15.476], [4.124, 6.08, 18.696], [8.285, 7.993, 14.956], [4.633, 8.228, 12.157]]}, "structure_after_r2SCAN": {"cell_angstrom": [10.5, 10.5, 30.0], "elements": "Si O Si Si Si O O O O Si O O Si O O O O O Si O O Si O O Si Si O Si O Si O O O O Si O O Si O Si O O O Si Si O Si Si Si O Si O O O Si O O O O O O O O Si O O O O O Si O O O Hf Hf Hf Hf Hf Hf O Hf O Hf O O O O O Hf Hf O O O O Hf O O O Hf O O O O O Hf O O O O Hf Hf Hf Hf O O O O O O O O Hf O Hf O O O Hf O O O O Hf O O O O Hf O Hf O O Hf O O La O O Nb Nb O O O La O La O O O Nb O Nb O O O O La O", "tags": "111101100011101111100011001001100010010001111001001111000110010000110111121221211111212122211222211112121211212212112211112112211122112222221222111111111111111111111111", "positions_angstrom": [[8.932, 8.626, 11.999], [9.334, 10.198, 12.047], [6.081, 7.682, 11.764], [2.162, 7.068, 9.609], [8.864, 7.868, 6.51], [9.637, 2.316, 12.263], [1.221, 5.788, 9.994], [5.533, 2.681, 6.847], [7.373, 4.471, 6.207], [2.384, 2.802, 9.063], [2.75, 10.04, 12.604], [9.549, 3.929, 10.134], [6.165, 4.655, 11.662], [10.433, 10.126, 8.738], [4.91, 0.876, 13.19], [8.745, 1.197, 9.969], [8.998, 8.136, 10.45], [3.204, 1.67, 9.822], [7.855, 7.465, 9.53], [9.747, 3.645, 5.558], [7.304, 3.575, 8.651], [9.928, 2.061, 5.938], [6.062, 6.146, 12.323], [2.276, 7.919, 10.986], [4.35, 5.27, 8.967], [6.373, 3.944, 7.358], [7.758, 5.935, 15.511], [0.784, 9.171, 7.726], [3.167, 4.187, 8.848], [0.495, 4.483, 10.632], [9.08, 3.977, 14.211], [6.188, 0.344, 5.828], [8.029, 0.079, 7.674], [1.421, 7.861, 8.411], [9.2, 3.858, 12.614], [2.064, 2.247, 7.599], [4.922, 0.519, 8.181], [5.8, 1.725, 12.158], [10.311, 8.581, 6.589], [8.949, 4.845, 6.34], [3.718, 6.763, 9.046], [0.06, 4.711, 12.181], [7.305, 8.5, 12.477], [8.5, 4.531, 9.14], [4.415, 0.648, 9.688], [1.906, 10.106, 7.043], [2.13, 1.106, 6.466], [8.763, 1.134, 11.603], [5.07, 1.144, 6.681], [5.334, 5.141, 7.698], [3.59, 0.202, 13.852], [3.866, 9.722, 10.159], [5.567, 1.225, 10.634], [7.866, 5.873, 9.721], [7.746, 10.481, 6.068], [3.649, 1.097, 5.882], [9.071, 6.394, 5.835], [5.296, 4.869, 10.271], [7.76, 4.277, 11.899], [9.815, 1.931, 7.567], [0.899, 1.515, 5.468], [3.906, 9.484, 14.878], [9.45, 4.824, 7.897], [9.256, 0.728, 8.506], [8.181, 7.773, 7.995], [7.981, 8.925, 5.628], [5.472, 3.32, 12.32], [7.344, 1.347, 12.348], [8.751, 1.072, 5.351], [3.354, 9.004, 11.507], [6.399, 7.855, 10.158], [1.313, 3.167, 10.198], [1.98, 9.414, 20.695], [7.222, 9.359, 24.226], [5.501, 7.917, 19.139], [8.972, 6.775, 23.127], [5.469, 1.523, 23.124], [3.712, 5.522, 20.468], [5.47, 6.772, 23.128], [7.116, 6.398, 18.897], [7.054, 5.268, 20.566], [5.462, 9.247, 20.737], [8.928, 2.418, 18.818], [10.48, 9.378, 15.6], [1.968, 0.154, 24.595], [7.497, 3.506, 19.83], [0.225, 5.366, 22.648], [1.997, 6.461, 21.049], [0.221, 9.362, 24.227], [1.97, 6.773, 23.131], [0.217, 10.616, 22.642], [1.754, 1.427, 21.005], [7.031, 1.154, 18.772], [3.718, 10.611, 22.64], [0.221, 4.109, 24.228], [7.221, 2.636, 22.836], [1.968, 2.96, 24.652], [5.475, 6.656, 20.966], [8.948, 7.75, 19.167], [5.203, 4.137, 20.623], [8.956, 6.245, 20.854], [8.972, 8.21, 24.654], [8.932, 1.24, 20.727], [5.47, 0.152, 24.597], [7.276, 10.331, 20.506], [0.221, 7.892, 22.836], [3.947, 4.413, 15.791], [10.61, 6.305, 15.99], [8.968, 0.152, 24.601], [3.697, 10.34, 20.532], [8.972, 1.524, 23.126], [3.721, 9.359, 24.225], [0.251, 10.328, 20.444], [1.97, 8.213, 24.655], [5.65, 1.208, 21.072], [7.247, 8.966, 18.946], [7.222, 10.609, 22.641], [3.72, 7.885, 22.839], [6.187, 2.313, 15.5], [0.278, 1.222, 18.712], [5.249, 3.244, 17.738], [5.573, 2.507, 19.531], [0.22, 2.644, 22.834], [1.827, 2.431, 19.26], [10.666, 6.444, 18.8], [7.221, 7.886, 22.837], [8.967, 5.402, 24.598], [4.143, 2.456, 16.141], [9.03, 9.136, 20.747], [10.599, 9.071, 18.754], [5.47, 2.96, 24.651], [3.716, 5.359, 22.645], [0.385, 5.385, 20.398], [8.746, 1.513, 16.931], [7.218, 5.36, 22.643], [3.719, 2.636, 22.837], [5.468, 5.401, 24.601], [3.719, 4.108, 24.228], [8.972, 2.96, 24.654], [1.968, 1.525, 23.123], [10.426, 3.575, 19.643], [5.471, 8.211, 24.651], [7.22, 4.108, 24.226], [1.97, 5.403, 24.607], [8.449, 4.14, 17.416], [2.11, 5.21, 16.986], [0.358, 3.648, 16.292], [4.878, 0.488, 16.881], [0.587, 8.372, 17.01], [6.876, 0.969, 16.562], [3.951, 9.235, 18.764], [2.396, 7.586, 16.754], [3.723, 1.571, 19.435], [0.651, 1.249, 16.113], [9.686, 7.805, 13.102], [6.001, 5.333, 16.841], [9.103, 7.9, 17.196], [1.985, 9.985, 17.047], [2.463, 2.516, 17.302], [3.781, 9.18, 16.786], [2.887, 1.385, 14.737], [9.376, 4.827, 15.926], [2.285, 4.392, 19.545], [5.241, 7.928, 16.98], [7.228, 10.108, 15.487], [4.249, 6.199, 18.691], [8.407, 8.123, 14.983], [4.655, 8.294, 12.16]]}, "run_times": ["melt and quench of 2 cells with the learned potential PET-MAD, 64 runs (168 atoms): 2,417 to 5,120 s each on 4 vCPUs (AMD EPYC, Intel Xeon).", "r²SCAN relaxation, 127 runs (168 atoms): 125 to 1,059 s each on 16 vCPUs (AMD EPYC, Intel Xeon).", "HSE06 single point, 4 runs (168 atoms): 414 to 1,059 s each on 16 vCPUs (AMD EPYC, Intel Xeon)."]}